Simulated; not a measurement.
{"formula": "Ca2Zn2As3", "space_group": "C2/m", "property": "lattice thermal conductivity", "of": {"temperature_K": 600}, "method": {"name": "the phonons' Boltzmann equation with three-phonon, four-phonon and isotope scattering, and wave-like tunnelling between branches, on forces from r²SCAN", "program": "The DFT code, phono3py 4.13 and FourPhonon 1.3, with our own scripts for the force constants", "known_error": "In our tests near 300 K, some in PBEsol, crystals that were too anharmonic for this method or had imaginary modes came out at 0.3 to 4 times the measured value."}, "notes": ["The crystal is taken as perfectly ordered, and any mixing of its elements on one kind of site, as in a solid solution, would usually lower the conductivity, and greatly if their masses differ widely.", "An element's sites are numbered in the order in which the structure lists them.", "Wavevectors q are in the reciprocal axes of the conventional cell."], "caution": "Some of these results are doubtful; see the notes after them.", "structure": {"cell": {"a": 15.58, "b": 4.171, "c": 11.551, "beta": 125.96}, "sites": [["Ca", "4i", 0.1076, 0, 0.4535], ["Ca", "4i", 0.234, 0, 0.8345], ["Zn", "4i", 0.0888, 0, 0.1552], ["Zn", "4i", 0.4579, 0, 0.1871], ["As", "4i", 0.1176, 0, 0.9643], ["As", "4i", 0.3443, 0, 0.6934], ["As", "4i", 0.4187, 0, 0.3747]], "relaxed_in": "r²SCAN", "starting_structure": "a calculated one, made by putting other elements into a structure from the Materials Project or the Crystallography Open Database and relaxing it with the learned potential PET-OMat"}, "values": {"conductivity_W_per_m_K": null}, "ground_state": {"method": "r²SCAN", "program": "dft", "energy_above_hull_meV_per_atom": 8, "magnetic_order": "none"}, "notes_on_the_results": {"notes": ["The conductivity isn't settled, since in displacements as large as thermal motion's at 600 K the cubic forces are 31.6% of the harmonic ones, and we trust force constants of the lattice at rest only up to 30%. Its phonons' widths are on average 4.8% of their frequencies. The fitted force constants give no imaginary phonon.", "The solution itself came to 1.23 W/(m K), as a mean over directions. That and the figures below may be far off, and count as no values. In our tests, crystals that were too anharmonic mostly came out at 0.4 to 0.9 times their measured conductivities, but CuI at 4 times. The force constants were fitted to the forces in 100 randomly displaced supercells, with Born charges found by perturbation theory with r²SCAN.", "By direction, the solution came to 0.96 W/(m K) along a, 1.62 along b and 1.21 along c, and its principal values are 0.87, 1.21 and 1.62. The lowest lies 4° from the normal to b and c.", "The heat capacity is 1.89 MJ/(m³ K). In displacements as large as classical thermal motion's, the cubic forces are 32% of the harmonic ones. The strongest bonds set that figure, which says little of a loosely held atom. Over all the modes, most of which carry little heat, the phonons' widths are on average 4.8% of their frequencies. Four-phonon collisions make 11% of the scattering of those that carry the heat.", "Half of the heat is carried by phonons below 44 cm⁻¹, and nine tenths below 120, in a spectrum that reaches 253. Half is carried by free paths of over 9.6 nm, in modes that hold 0.74% of the heat capacity. Half is carried by phonons that are faster than 2.4 km/s, and half by those that live longer than 3.8 ps. These medians follow whichever modes still carry the heat, so more scattering can raise them.", "By frequency, 42% of the heat is carried below 40 cm⁻¹, and from there, in steps of 20 cm⁻¹, the shares are 22, 14, 8, 4, 2, 2 and 2%, with 3% above 180. By branch, counted from the lowest at each wavevector, the first 6 carry 21, 23, 25, 4, 4 and 3%, and the other 36 together 20%.", "These are the 8 modes with the largest shares of the heat on this mesh of 450 wavevectors, each with its number of equivalent wavevectors, its frequency, speed and lifetime, and their joint share: branch 3 at q = (0, 0, 1/5), ×2, 34 cm⁻¹, 4.7 km/s, 17 ps, 5.0%; branch 3 at q = (0, 1/15, 0), ×2, 27 cm⁻¹, 5.0 km/s, 22 ps, 4.9%; branch 3 at q = (0, 1/15, 1/5), ×4, 44 cm⁻¹, 4.6 km/s, 5.2 ps, 2.3%; branch 2 at q = (1/3, 1/15, −1/5), ×4, 28 cm⁻¹, 3.0 km/s, 12 ps, 2.3%; branch 3 at q = (1/3, 1/15, −1/5), ×4, 42 cm⁻¹, 4.4 km/s, 5.2 ps, 2.2%; branch 3 at q = (1/3, 0, −1/5), ×2, 37 cm⁻¹, 4.7 km/s, 6.9 ps, 2.1%; branch 2 at q = (0, 1/15, 1/5), ×4, 26 cm⁻¹, 2.9 km/s, 11 ps, 1.9%; branch 1 at q = (0, 1/15, 1/5), ×4, 22 cm⁻¹, 2.4 km/s, 14 ps, 1.7%. The modes nearest Γ also stand for the longer waves that the mesh misses, so their shares, and those of the lowest frequencies, depend on the mesh.", "It would be 11% higher without four-phonon scattering, the same with one isotope of each element, and 1% lower by relaxation times, which treat every collision as resisting the flow. Tunnelling between modes gives 25% of it, or 0.31 W/(m K), which is left out of the shares of the heat above. Our own correction for the longest sound waves, which phono3py's mesh samples poorly, gives 11% of the conductivity. In grains of 100 nm, whose walls scatter every phonon, it is 1.07 W/(m K), or 87% as much. That includes 0.31 W/(m K) of tunnelling, which was calculated again with the walls' scattering added to the modes' widths. Of the heat in those grains, tunnelling aside, half is carried below 52 cm⁻¹ and nine tenths below 132, and the lowest three branches carry 63%. With tunnelling, the conductivity within such a grain is 0.86 W/(m K) along a, 1.42 along b and 1.03 along c. Tunnelling isn't calculated again for the mean values without four-phonon scattering and with one isotope of each element, but is held at 0.31 W/(m K).", "By the fitted force constants, the lowest optical mode at Γ is 63 cm⁻¹, moving the atoms mostly along b, with 56% of its kinetic energy on As (28% on As3 and 25% on As2), 33% on Zn (27% on Zn1) and 11% on Ca; and the lowest mode of the waves that double the cell, at q = (1, 0, 1/2), is 38 cm⁻¹, moving the atoms mostly along b, with 58% of its kinetic energy on As (25% on As3 and 20% on As2), 27% on Zn (17% on Zn1) and 15% on Ca. Under 40 cm⁻¹ the fit can be off by tens of cm⁻¹, and can hide a weak instability. A mode can be low because its atoms are heavy, so these shares needn't show which atom is held most loosely.", "At 600 K its phonons are strongly damped. Heat then also shifts their frequencies, which is left out, and can change the value by a third or more.", "A separate calculation of its harmonic spectrum, by frozen waves, found no imaginary mode at its own wavevectors.", "The remaining notes are on the crystal's structure and ground state.", "In r²SCAN, a gap as narrow as this crystal's is often half the real one, or less."]}, "run_times": {"this_property": ["Drawing of randomly displaced supercells: 2 s on 4 vCPUs (AMD EPYC).", "r²SCAN single point, 104 runs: from 6 s (42 atoms, 8 k-points) to 82 s (70 atoms, 18 k-points) on 16 vCPUs, summing to 33 min.", "r²SCAN DFPT permittivity and Born charges with their ground state (14 atoms, 135 k-points, further k-points of its own for the field's response): 3.5 min on 16 vCPUs (AMD EPYC).", "phono3py and FourPhonon, phonon Boltzmann transport with three-phonon scattering and randomly sampled four-phonon processes, after a fit of force constants to given forces (14 atoms, 450 three-phonon q-points): 3.9 min on 16 vCPUs (Intel Xeon).", "Together these used 11 vCPU-hours."]}}